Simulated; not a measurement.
{"formula": "La2Au3Ga", "space_group": "Pmm2", "property": "Mössbauer parameters", "of": {"nucleus": "197Au"}, "method": {"name": "r²SCAN", "program": "dft", "known_error": "Those of linear gold(I) were 11 to 38% too small, and those of square-planar gold(III) up to 1.9 mm/s off, most of all where the measured one is near zero."}, "notes": ["Spin–orbit coupling is left out, which can move the gradients at and beside Au. In our tests it moved some heavy elements' by next to nothing, and Bi's in Bi₂Se₃ by over half.", "The line was fitted to shifts from −1.47 to +2.45 mm/s, so one outside that range may be further off."], "values": {"sites": {"Au1": {"isomer_shift_mm_per_s": null, "quadrupole_splitting_mm_per_s": 4.29, "Vzz_1e21_V_per_m2": 39.7, "asymmetry": 0.35, "Vzz_axis": "along a"}, "Au2": {"isomer_shift_mm_per_s": null, "quadrupole_splitting_mm_per_s": 4.96, "Vzz_1e21_V_per_m2": 46.2, "asymmetry": 0.27, "Vzz_axis": "along a"}, "Au3": {"isomer_shift_mm_per_s": null, "quadrupole_splitting_mm_per_s": 4.78, "Vzz_1e21_V_per_m2": 42.8, "asymmetry": 0.57, "Vzz_axis": "along a"}}}, "structure": {"cell": {"a": 3.787, "b": 4.626, "c": 8.193}, "sites": [["La", "1a", 0, 0, 0], ["La", "1b", 0, 0.5, 0.4881], ["Au", "1c", 0.5, 0, 0.3349], ["Au", "1c", 0.5, 0, 0.6763], ["Au", "1d", 0.5, 0.5, 0.141], ["Ga", "1d", 0.5, 0.5, 0.8199]], "relaxed_in": "r²SCAN", "starting_structure": "a calculated one from the Alexandria database"}, "ground_state": {"method": "r²SCAN", "program": "dft", "energy_above_hull_meV_per_atom": 0, "magnetic_order": "none"}, "notes_on_the_results": {"notes": ["The parameters are for atoms at rest. Velocities are for the γ ray of 77.3 keV. The splitting has the sign of eQVzz, for the ground level's tabulated quadrupole moment Q of +547 mb (Stone, IAEA, INDC(NDS)-0833, 2021). A site's number counts its element's sites in the structure's order.", "At Au1 the isomer shift comes out as +5.43 mm/s.", "At Au2 the isomer shift comes out as +4.80 mm/s.", "At Au3 the isomer shift comes out as +5.50 mm/s.", "By Löwdin's projections in the DFT code, Au1's d orbitals hold 9.63 electrons, and dxy + dx²−y² − (dxz + dyz)/2 − dz² is −0.02, with z along the axis of Vzz; Au2's d orbitals hold 9.59 electrons, and dxy + dx²−y² − (dxz + dyz)/2 − dz² is −0.06, with z along the axis of Vzz; Au3's d orbitals hold 9.61 electrons, and dxy + dx²−y² − (dxz + dyz)/2 − dz² is −0.03, with z along the axis of Vzz. These counts move charge from anions to cations, so they compare only between sites with like neighbours, and to about 0.03 electron. A positive imbalance makes Vzz more positive, but uneven p orbitals, which aren't counted, often outweigh it.", "The isomer shift is against a source in Pt, from the density at the nucleus by a straight line that is fitted to the measured shifts of 12 sites. It misses those by nearly a fifth of their range, so the shift isn't given as a value."]}, "run_times": {"this_property": ["r²SCAN single point with electric field gradients (6 atoms, 2,730 k-points): 1.7 min on 4 vCPUs (Intel Xeon).", "r²SCAN single point with electric field gradients on a coarser k-mesh as a check (6 atoms, 1,320 k-points): 84 s on 4 vCPUs (Intel Xeon).", "r²SCAN single point (6 atoms, 594 k-points): 51 s on 4 vCPUs (AMD EPYC).", "Together these used 16 vCPU-minutes."]}}